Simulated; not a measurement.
{"formula": "In2O3", "space_group": "R-3c", "property": "Raman spectrum", "method": {"name": "harmonic modes at Γ, from force constants, Born charges and Raman tensors by perturbation theory in r²SCAN, with Placzek's formula for a powder's areas at 532 nm and 300 K, off resonance", "program": "The DFT code, with our own scripts for the modes, their symmetries and their areas", "known_error": "In our tests on 40 insulators, half of 110 measured Raman lines were met within 1.4%, and nine in ten within 7%; the line of largest area was the one that is measured strongest in 8 of 10 crystals (whose spectra we took from memory), and no efficiency was set against a measured one."}, "notes": ["Strongest means of largest area. Widths aren't calculated, and a narrow line may stand taller.", "Only a few kinds of bond are examined in naming a mode's motion, so it may also stretch others.", "The remaining notes are on the crystal's structure and ground state.", "The measured crystal that matches it was made under high pressure, and may be only metastable at normal pressure.", "A real form can lie above another if it is made at high pressure or temperature. DFT can also misrank two forms, as r²SCAN puts rutile above anatase, and hcp Co above bcc.", "The gap of an oxide of Zn, Cd, In or tetravalent Sn in r²SCAN is often half the real one."], "caution": "Some of these results are doubtful; see the notes after them.", "values": {"lines_allowed_by_symmetry": 7, "strongest_line_cm-1": 163, "strongest_line_percent_of_area": 45, "strongest_line_efficiency_1e-9_per_cm_per_sr": 70, "total_efficiency_1e-9_per_cm_per_sr": 160, "lines": [{"frequency_cm-1": 163, "symmetry": "A1g", "area_percent_of_strongest": 100, "kinetic_energy_and_motion": "In 98%"}, {"frequency_cm-1": 176, "symmetry": "Eg", "area_percent_of_strongest": 5, "kinetic_energy_and_motion": "In 97%"}, {"frequency_cm-1": 220, "symmetry": "Eg", "area_percent_of_strongest": 11, "kinetic_energy_and_motion": "In 94%"}, {"frequency_cm-1": 270, "symmetry": "Eg", "area_percent_of_strongest": 19, "kinetic_energy_and_motion": "O 100%"}, {"frequency_cm-1": 378, "symmetry": "Eg", "area_percent_of_strongest": 41, "kinetic_energy_and_motion": "O 94%; stretches In–O"}, {"frequency_cm-1": 497, "symmetry": "A1g", "area_percent_of_strongest": 36, "kinetic_energy_and_motion": "O 98%; stretches In–O"}, {"frequency_cm-1": 582, "symmetry": "Eg", "area_percent_of_strongest": 14, "kinetic_energy_and_motion": "O 97%; stretches In–O"}], "optical_modes_by_where_symmetry_allows_them": {"Raman": "2A1g + 5Eg", "infrared": "2A2u + 4Eu", "neither Raman nor infrared": "2A1u + 3A2g"}, "mean_electronic_permittivity": 4.47}, "measured": ["The measured highest Raman-active phonon that isn't an LO mode is 590 cm⁻¹, the highest Raman-active mode, of Eg symmetry, at room temperature, by Raman scattering, on a powder (García-Domene et al., Journal of Physical Chemistry C, 2015).", "A measured frequency includes anharmonicity, which a harmonic one leaves out, and a mode that the measurement doesn't see can lie higher.", "Measured on In2O3 (Ia-3): electronic permittivity 4.5.", "Measured on In2O3 (Ia-3): electronic permittivity 4.08 (single crystal)."], "structure": {"cell": {"a": 5.508, "c": 14.561}, "sites": [["In", "12c", 0, 0, 0.143], ["O", "18e", 0.2966, 0, 0.25]], "relaxed_in": "r²SCAN", "starting_structure": "a measured one from the Crystallography Open Database"}, "ground_state": {"method": "r²SCAN", "program": "dft", "energy_above_hull_meV_per_atom": 21, "magnetic_order": "none"}, "notes_on_the_results": {"notes": ["In the vibration at 163 cm⁻¹, with the largest move of an atom taken as 0.1 Å, the first-order changes of length include −0.02 to +0.05 Å for In–O (2.13 to 2.26 Å long, and changing most at 2.26).", "With a least direct gap of only 1.84 eV in r²SCAN, the Raman strengths are rough, and in our test a gap of 1.2 eV gave ZnO the wrong strongest line. They grow fast as a gap narrows, so any error in the gap shows in them, and a laser of 2.33 eV that is near the real gap, or above it, gives other strengths, by resonance.", "A separate calculation of its harmonic spectrum, by frozen waves, found no imaginary mode at its own wavevectors.", "The remaining notes are on the crystal's structure and ground state.", "The crystal lies 21 meV per atom above another structure of this formula, a measured one (COD 2310009) in space group Ia-3."]}, "run_times": {"this_property": ["r²SCAN DFPT Γ-point phonons, permittivity and Born charges with their ground state (10 atoms, 5×5×5 k-mesh, further k-points of its own for the field's response): 52 s on 4 vCPUs (Intel Xeon 6975P-C).", "r²SCAN DFPT Raman tensors and χ⁽²⁾ with their ground state (10 atoms, 4×4×4 k-mesh, 7×7×7 k-mesh for the density and further k-points of its own for the field's response): 1.7 min on 16 vCPUs (AMD EPYC).", "Together these used 31 vCPU-minutes."]}}